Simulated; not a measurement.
{"material": "amorphous Zn₅₁Sn₄₉ oxide", "family": "amorphous oxide semiconductors", "design": {"base": "Zn", "second": "Sn", "second_percent": 49, "third": null, "third_percent": 0, "fourth": null, "fourth_percent": 0}, "nominal_atomic_percent": {"O": 59.84, "Sn": 19.68, "Zn": 20.48}, "method": "One cell of this glass, which learned potentials quenched from the melt and DFT then relaxed. One cell's values scatter about the glass's. Springs kept the hot anions from pairing. So fast a quench leaves more disorder than a real glass has, and the composition may really crystallise or unmix. VASP then calculated the cells in r²SCAN+rVV10 at one k-point, without spin. A cell counts as relaxed if no force is over 0.15 eV/Å. A learned potential proposes how the ions follow a strain or a field, and directions in which it slides are pinned. That can leave one cell's modulus a fifth too high. The moduli are Voigt's averages, an upper bound. Neighbours are counted within 1.32 times the cation's usual distance to its three nearest anions, and their means are over the cations. The mean bond length averages each kind of bond's median. The formation energy is from the elements' crystals and molecules, whose runs had their own cutoff and k-meshes, with no correction. The electrons' responses are plain r²SCAN's. ε∞ is from our DFT code, by perturbation theory on a 3×3×3 mesh, with the cells as VASP had relaxed them. The ions' part of κ is VASP's, with Born charges from a finite field at one k-point. The spectrum is VASP's, of independent electrons on a 3×3×3 mesh, with the empty bands raised by HSE06's shift. Tauc's line is fitted where α is 30,000 to 200,000 per cm, and no gap is given where it ends well below the cells' lowest transitions. The index is at 633 nm, from our DFT code's ε∞, with that spectrum's dispersion.", "check_against_measurements": {"summary": "Against measurements on dense films and bulk glasses of oxides and oxynitrides, this method's mean error, and its root-mean-square error in a change, were: density 1% low and 5% (45 cases); Young's modulus 18% low and 21% (29 cases); index 1% high and 3% (34 cases); dielectric constant κ 3% low and 37% (76 cases); Tauc gap 13% low and 23% (31 cases, and 1 with no value). Over amorphous materials of all sorts, they were 1% high and 2% for 50 bond lengths, and 1% high and 13% for 53 coordination numbers. No formation energy or thermal conductivity was compared. Those cases had ε∞ from VASP's finite field at one k-point, so the index and κ with our DFT code's ε∞ haven't been compared with measurements.", "properties": {"density": {"bar": "met", "least_change_taken_as_resolved": "12%"}, "Young's modulus": {"bar": "missed, with an error in a change of 21% (23% among films), against a bar of 11% and 64% for predicting no change", "least_change_taken_as_resolved": "26%"}, "refractive index": {"bar": "missed, with an error in a change of 4.1% among films, against a bar of 3.5% and 19% for predicting no change", "least_change_taken_as_resolved": "7%"}, "dielectric constant κ": {"bar": "missed, with an error in a change of 37% (45% among films), against a bar of 15% and 90% for predicting no change", "least_change_taken_as_resolved": "57%"}, "mean bond length": {"bar": "missed, with an error in a change of 2.7% among films, against a bar of 2% and 22% for predicting no change", "least_change_taken_as_resolved": "4%"}, "mean coordination number": {"bar": "missed, with an error in a change of 13% (15% among films), against a bar of 10% and 69% for predicting no change", "least_change_taken_as_resolved": "17%"}}}, "atoms_in_the_cell": {"O": 60, "Sn": 20, "Zn": 20}, "density_g_per_cm3": 6.203, "youngs_modulus_gpa": 125.605, "mean_coordination": 5.1, "mean_bond_length_angstrom": 2.035, "formation_energy_ev_per_atom": -1.7, "static_dielectric_constant": 14.056, "refractive_index": 2.109, "bulk_modulus_gpa": 118.896, "shear_modulus_gpa": 47.437, "electronic_dielectric_constant": 4.222, "hse06_gap_between_levels_at_gamma_ev": 2.308, "failures": [], "structure_from_the_learned_potential": {"cubic_cell_side_angstrom": 10.762, "positions_angstrom": {"O": [[1.429, 6.321, 8.257], [2.029, 0.813, 2.999], [4.507, 4.335, 0.359], [6.992, 2.769, 10.224], [3.928, 9.86, 1.7], [1.32, 10.524, 0.684], [4.019, 7.924, 4.004], [1.327, 4.865, 0.044], [1.809, 7.6, 0.469], [4.599, 1.545, 10.705], [7.486, 8.34, 0.607], [5.536, 10.758, 4.893], [4.634, 7.051, 9.079], [0.454, 1.112, 6.793], [9.497, 9.765, 1.779], [8.277, 0.397, 9.557], [0.463, 3.988, 7.037], [2.254, 2.319, 0.379], [2.661, 4.728, 5.23], [7.495, 7.636, 8.465], [9.252, 6.125, 6.816], [1.307, 8.615, 3.01], [5.294, 2.617, 5.574], [4.724, 7.455, 1.187], [2.389, 3.469, 2.932], [10.718, 3.003, 4.486], [6.655, 0.337, 1.145], [9.646, 7.129, 1.12], [2.859, 1.923, 5.414], [4.79, 1.986, 2.688], [7.924, 6.42, 3.096], [8.535, 10.671, 6.843], [0.025, 10.591, 4.421], [10.483, 4.564, 2.398], [0.616, 8.83, 6.64], [2.442, 9.136, 8.997], [5.76, 8.854, 6.967], [8.363, 4.348, 4.717], [10.034, 1.598, 1.558], [5.853, 1.348, 7.831], [4.285, 6.369, 6.516], [6.552, 4.772, 7.771], [3.396, 9.924, 6.527], [2.141, 6.051, 2.554], [0.051, 6.363, 4.544], [0.239, 0.131, 9.155], [2.974, 1.229, 8.047], [10.085, 8.15, 9.319], [7.178, 5.677, 10.462], [6.726, 7.038, 5.469], [9.545, 5.286, 9.472], [8.464, 2.898, 7.607], [6.574, 9.1, 3.021], [9.083, 8.504, 4.394], [4.973, 4.807, 3.58], [7.443, 3.43, 2.207], [10.435, 2.7, 9.407], [5.58, 9.782, 9.742], [2.633, 3.916, 8.469], [8.234, 1.273, 3.835]], "Sn": [[9.551, 1.151, 8.061], [5.728, 9.225, 0.975], [0.522, 1.488, 10.717], [5.635, 8.76, 4.875], [1.661, 10.317, 7.538], [7.852, 4.216, 9.223], [6.289, 0.918, 9.764], [0.523, 6.136, 1.316], [0.654, 4.546, 8.945], [4.412, 0.896, 6.425], [1.069, 4.698, 3.973], [8.571, 7.139, 10.102], [8.39, 8.234, 2.45], [9.15, 2.993, 3.142], [8.73, 6.491, 4.952], [3.028, 7.964, 2.187], [3.935, 3.203, 4.192], [0.484, 10.391, 2.518], [5.974, 6.727, 7.462], [3.366, 1.025, 1.549]], "Zn": [[3.535, 2.628, 9.519], [5.25, 6.041, 10.673], [0.484, 8.383, 4.795], [1.866, 2.621, 7.052], [2.844, 4.259, 1.233], [7.531, 9.41, 7.794], [1.088, 1.409, 4.744], [10.583, 7.348, 7.584], [9.513, 4.104, 6.292], [0.764, 9.066, 10.201], [8.556, 0.406, 0.845], [4.099, 6.117, 4.646], [8.962, 10.608, 4.972], [6.818, 4.884, 3.314], [6.408, 0.902, 3.297], [2.802, 5.388, 7.14], [2.699, 7.188, 9.456], [5.865, 3.181, 1.095], [6.64, 3.003, 6.806], [4.324, 9.108, 8.358]]}}, "structure_relaxed_by_dft": {"cubic_cell_side_angstrom": 10.751, "positions_angstrom": {"O": [[1.423, 6.315, 8.249], [2.036, 0.803, 3.008], [4.5, 4.312, 0.335], [6.985, 2.769, 10.212], [3.922, 9.852, 1.689], [1.321, 10.509, 0.687], [4.009, 7.93, 3.996], [1.322, 4.857, 0.05], [1.818, 7.589, 0.47], [4.598, 1.541, 10.696], [7.477, 8.326, 0.604], [5.53, 10.75, 4.883], [4.631, 7.047, 9.074], [0.456, 1.117, 6.786], [9.479, 9.758, 1.789], [8.275, 0.405, 9.554], [0.471, 3.987, 7.027], [2.249, 2.316, 0.378], [2.664, 4.718, 5.22], [7.492, 7.625, 8.457], [9.236, 6.107, 6.811], [1.286, 8.598, 2.99], [5.298, 2.612, 5.557], [4.72, 7.442, 1.189], [2.383, 3.454, 2.923], [10.703, 3.004, 4.484], [6.644, 0.34, 1.146], [9.637, 7.127, 1.125], [2.859, 1.92, 5.414], [4.783, 1.991, 2.689], [7.92, 6.41, 3.085], [8.526, 10.661, 6.838], [0.012, 10.579, 4.418], [10.462, 4.558, 2.386], [0.623, 8.816, 6.633], [2.433, 9.126, 8.994], [5.759, 8.852, 6.955], [8.34, 4.339, 4.71], [10.031, 1.601, 1.561], [5.846, 1.357, 7.826], [4.282, 6.361, 6.507], [6.553, 4.772, 7.764], [3.389, 9.91, 6.508], [2.147, 6.038, 2.553], [0.042, 6.355, 4.521], [0.238, 0.126, 9.144], [2.976, 1.225, 8.043], [10.073, 8.138, 9.314], [7.174, 5.662, 10.457], [6.722, 7.031, 5.458], [9.541, 5.278, 9.472], [8.451, 2.891, 7.597], [6.568, 9.083, 3.019], [9.065, 8.494, 4.4], [4.96, 4.802, 3.563], [7.449, 3.436, 2.182], [10.422, 2.702, 9.397], [5.577, 9.767, 9.735], [2.636, 3.918, 8.461], [8.226, 1.28, 3.831]], "Sn": [[9.542, 1.153, 8.049], [5.724, 9.215, 0.976], [0.523, 1.482, 10.7], [5.63, 8.753, 4.867], [1.661, 10.302, 7.53], [7.85, 4.209, 9.213], [6.282, 0.917, 9.755], [0.523, 6.131, 1.314], [0.656, 4.542, 8.937], [4.412, 0.895, 6.42], [1.068, 4.692, 3.962], [8.56, 7.126, 10.093], [8.38, 8.223, 2.446], [9.14, 2.994, 3.133], [8.716, 6.478, 4.949], [3.024, 7.962, 2.184], [3.929, 3.203, 4.191], [0.479, 10.387, 2.518], [5.971, 6.721, 7.455], [3.364, 1.027, 1.551]], "Zn": [[3.55, 2.653, 9.525], [5.248, 6.026, 10.671], [0.476, 8.387, 4.788], [1.866, 2.619, 7.055], [2.848, 4.267, 1.235], [7.521, 9.406, 7.797], [1.082, 1.405, 4.749], [10.563, 7.338, 7.572], [9.509, 4.071, 6.273], [0.756, 9.052, 10.197], [8.548, 0.409, 0.845], [4.092, 6.116, 4.635], [8.928, 10.578, 4.962], [6.803, 4.879, 3.304], [6.405, 0.912, 3.296], [2.792, 5.385, 7.122], [2.693, 7.174, 9.448], [5.853, 3.158, 1.103], [6.626, 3.021, 6.791], [4.319, 9.091, 8.36]]}}, "run_times": ["r²SCAN response to a field in our DFT code, 4 runs (100 to 102 atoms): 32 to 38 s each on one H100."]}